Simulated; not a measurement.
{"formula": "Ca2ZnSi2O7", "space_group": "P-42_1m", "property": "the electronic and static permittivities, Born charges and optical vibrations at Γ", "method": {"name": "the dielectric response, starting from the crystal as relaxed in r²SCAN+rVV10", "program": "our DFT code", "run_in": "r²SCAN+rVV10", "as_run": ["Our DFT code calculated the response to a field by perturbation theory in r²SCAN, and the vibrations at Γ from displacements in r²SCAN+rVV10, for the relaxed crystal."], "by_quantity": ["birefringence: r²SCAN, of the electrons alone, at long wavelengths; in size", "electronic permittivity: r²SCAN", "refractive index: r²SCAN, of the electrons alone, at long wavelengths"], "in_general": "Perturbation theory gives the electronic permittivity and, except in most magnets, the Born charges. Where it can't take the ground state's functional, another stands in. Harmonic vibrations give the ions' part. Against measurements, r²SCAN's electronic permittivity was typically 5% off (HSE06's 2%), at worst 31% high or 66% low, and the top frequency 3%. Across 120 crystals, r²SCAN's static permittivity was typically 4% off below 20, and 21% above. Our DFT code gives the electrons' response and force constants. A repeat uses VASP. Our own scripts take slopes where runs give only forces or Berry phases, impose symmetry and sum rules, find the modes, and apply Gonze and Lee's formulas."}, "notes": ["Our DFT code calculated the response to a field by perturbation theory in r²SCAN, and the vibrations at Γ from displacements in r²SCAN+rVV10, for the relaxed crystal."], "structure": {"cell": {"a": 7.782, "c": 4.971}, "sites": [["Ca", "4e", 0.1673, 0.6673, 0.4965], ["Zn", "2a", 0, 0, 0], ["Si", "4e", 0.3587, 0.8587, 0.0663], ["O", "2c", 0, 0.5, 0.8162], ["O", "4e", 0.3584, 0.8584, 0.745], ["O", "8f", 0.0822, 0.1847, 0.778]], "relaxed_in": "r²SCAN+rVV10", "starting_structure": "a measured one from the Crystallography Open Database"}, "values": {"electronic_permittivity": "2.89 (in r²SCAN)", "static_permittivity": 10.3, "refractive_index": "1.7 (in r²SCAN)", "birefringence": "0.009 (in r²SCAN)", "lowest_optical_vibration_at_Γ_in_cm⁻¹": 67, "highest_vibration_at_Γ_without_the_longitudinal_shift_in_cm⁻¹": 1032, "highest_vibration_at_Γ_with_the_longitudinal_shift_in_cm⁻¹": 1094}, "notes_on_the_results": {"notes": ["Electronic permittivity ε∞, with the ions held: 2.90 in the plane of a and b and 2.87 along c, with a mean of 2.89. Well below the gap and above the vibrations, the mean gives a refractive index of 1.700, and the birefringence is 0.009, with the lower index for a field along c.", "Born charges in e, as means over directions: Ca +2.43 (principal values +2.19, +2.38 and +2.72), Zn +2.00 (principal values +1.65, +2.17 and +2.17), Si +2.88, O1 −1.93 (principal values −2.86, −1.55 and −1.37), O2 −1.75 (principal values −2.19, −1.61 and −1.45), O3 −1.79 (principal values −2.19, −1.69 and −1.50).", "Static permittivity, with the ions free and the cell held: 11.8 in the plane of a and b and 7.16 along c, with a mean of 10.3. Of the 7.37 that the ions add to the mean, 3.41 comes from the vibration at 129 cm⁻¹ (kinetic energy 43% Ca, 31% O and 18% Zn) and 0.60 from that at 453 cm⁻¹ (68% O and 30% Si). The lowest vibration that adds 0.1 or more is at 73 cm⁻¹ (51% O, 23% Ca and 19% Zn), and adds 0.11. The polar vibrations' mean frequency, weighted by what each adds and taken over inverse squares, is 159 cm⁻¹.", "Optical vibrations at Γ, without the longitudinal shift, run from 67 to 1032 cm⁻¹, and number 69. The lowest one's kinetic energy is 48% O and 48% Ca, and the highest one's 73% O and 26% Si. With the field that a long polar wave brings, the highest frequency in any direction is 1094 cm⁻¹, and that vibration's kinetic energy is 52% O and 48% Si."]}, "run_times": {"this_calculation": ["Our DFT code, r²SCAN+rVV10 finite-difference Γ-point phonons with their ground state (24 atoms, 45 k-points): 2.0 min on 16 vCPUs (Intel Xeon).", "Our DFT code, r²SCAN DFPT permittivity and Born charges with their ground state (24 atoms, 45 k-points, further k-points of its own for the field's response): 11 s on 16 vCPUs (AMD EPYC).", "Together these used 34 vCPU-minutes."]}}